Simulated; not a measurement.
{"formula": "KMnGa2(PO4)3·2H2O", "space_group": "C2/c", "property": "magnetic ground state among collinear orders", "method": {"name": "r²SCAN+U (U = 1.7 eV on Mn)", "program": "dft", "known_error": "On oxides and halides with a U in our tests, it told rightly whether a magnet has a net moment or is an antiferromagnet in 158 of 184, missed measured ordered moments by 0.3 μB on average, and gave an order to 10 of 11 that really have none. Its competing phases and elements may have used any of our builds. Put on one zero, their energies agreed within 0.13 meV per atom in nine of ten, but about one magnetic run in fifty ended in another state."}, "notes": ["The moments are spins alone, and a site's is that within a sphere whose radius is about 0.4 of its atom's shortest bond.", "In our tests on oxides of divalent Mn or Ni, the gap in r²SCAN with a U was mostly too narrow, by up to 1.8 eV."], "caution": "Some of these results are doubtful; see the notes after them.", "structure": {"cell": {"a": 13.552, "b": 10.124, "c": 8.869, "beta": 107.56}, "sites": [["K", "4e", 0, 0.1382, 0.25], ["Mn", "4e", 0, 0.7829, 0.25], ["Ga", "8f", 0.1693, 0.4264, 0.5683], ["H", "8f", 0.144, 0.2661, 0.0576], ["H", "8f", 0.1504, 0.1175, 0.0126], ["P", "4e", 0, 0.4966, 0.25], ["P", "8f", 0.2125, 0.1261, 0.6802], ["O", "8f", 0.0591, 0.4036, 0.3833], ["O", "8f", 0.0704, 0.4065, 0.6955], ["O", "8f", 0.1046, 0.0964, 0.6877], ["O", "8f", 0.1027, 0.1918, 1.0015], ["O", "8f", 0.204, 0.4081, 0.1607], ["O", "8f", 0.2299, 0.0432, 0.5447], ["O", "8f", 0.2341, 0.2732, 0.6591]], "relaxed_in": "r²SCAN+U (U = 1.7 eV on Mn)", "starting_structure": "a measured one from the Crystallography Open Database"}, "values": {"magnetic_order": "ferromagnetic", "kind_of_order_is_decided_in_this_method": false, "net_moment_μB_per_formula_unit": 5.0, "magnetisation_T": 0.2, "site_moments_μB": {"Mn": 4.18}}, "ground_state": {"method": "r²SCAN+U", "program": "dft", "energy_above_hull_meV_per_atom": 0}, "notes_on_the_results": {"notes": ["The lowest orders that were compared lie within 1 meV per magnetic atom of each other, so in this method the crystal would order only below about 10 K, if at all, unless other pairs of spins couple more strongly.", "The magnetic order is undecided, since the lowest states are too close to rank with confidence. One of them has opposed spins and no net moment, and the values are for another.", "This is the lowest state found from nine collinear starts. The gap depends on the order: in r²SCAN+U and on the same k-points, another state, with opposed spins and no net moment, has a gap that is 0.07 eV wider."]}}